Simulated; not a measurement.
{"formula": "RbCeSi2O6", "space_group": "C2/c", "property": "band gap", "method": {"name": "HSE06, without phonons or spin–orbit coupling", "program": "dft", "known_error": "We have no test on such magnets, and in our tests on 44 magnetic insulators of 3d metals HSE06 missed the measured gap by 0.7 eV on average."}, "notes": ["Coordinates of k are in the reciprocal axes of the conventional cell.", "The remaining notes are on the crystal's structure and ground state.", "r²SCAN+U can choose the wrong magnetic order, or give one to a crystal that really has none."], "caution": "The crystal's structure or ground state is in some doubt; see the notes after the results.", "values": {"band_gap_eV": 4.42, "gap_type": "direct", "valence_top_at": "Γ", "conduction_bottom_at": "Γ", "least_direct_gap_eV": 4.42, "sizes_of_the_largest_moments_within_atomic_spheres_μB": {"Ce": 0.93}}, "structure": {"cell": {"a": 10.494, "b": 10.412, "c": 5.364, "beta": 99.14}, "sites": [["Rb", "4e", 0, 0.1707, 0.25], ["Ce", "4e", 0, 0.6234, 0.25], ["Si", "8f", 0.2223, 0.0804, 0.7875], ["O", "8f", 0.1213, 0.4248, 0.161], ["O", "8f", 0.1523, 0.2169, 0.7442], ["O", "8f", 0.1721, 0.0081, 0.0314]], "relaxed_in": "r²SCAN+U (U = 1 eV on Ce)", "starting_structure": "a calculated one from the Alexandria database"}, "ground_state": {"method": "r²SCAN+U", "program": "dft", "energy_above_hull_meV_per_atom": 41, "band_gap_eV": 2.07, "magnetic_order": "ferromagnetic", "kind_of_order_is_decided_in_this_method": false}, "notes_on_the_results": {"notes": ["Both edges belong to the majority spin.", "The valence bands are as high at the zone-boundary point k = (0, 1, 0), to within 0.01 eV.", "The remaining notes are on the crystal's structure and ground state.", "The magnetic order is undecided, since the lowest states are too close to rank with confidence."]}, "run_times": {"this_property": ["HSE06 single point with band energies (20 atoms, 30 k-points, bands at 6 k-points, spin-polarised): 9.2 min on 16 vCPUs (Intel Xeon)."]}}